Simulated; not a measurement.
{"formula": "SrAl3Si", "space_group": "I4mm", "property": "plasma frequency and Fermi velocity", "method": {"name": "r²SCAN", "program": "The DFT code and BoltzTraP2 26.3.1", "known_error": "In our tests on 28 metals, its plasma frequencies missed the measured ones by 13% in the median and were mostly too high, most of all in the magnets Fe and FeSn, at 1.7 and 2.6 times the measured."}, "notes": ["BoltzTraP2 interpolated the bands from 444 irreducible k-points. The sums over the Fermi surface are at 300 K, without spin–orbit coupling. The plasma frequency is Drude's, unscreened. All electrons are taken to have one mean free path λ, which isn't calculated. Correlations that make electrons heavier are left out."], "values": {"plasma_frequency_eV": 5.15, "rms_fermi_velocity_1e5_m_per_s": 8.17, "resistivity_times_mean_free_path_1e-16_ohm_m2": 16.2, "lowest_plasma_frequency_eV": 2.99, "highest_plasma_frequency_eV": 5.94, "resistivity_times_mean_free_path_along_best_axis_1e-16_ohm_m2": 12.7, "resistivity_times_mean_free_path_along_worst_axis_1e-16_ohm_m2": 36.3}, "structure": {"cell": {"a": 4.461, "c": 10.66}, "sites": [["Sr", "2a", 0, 0, 0], ["Al", "2a", 0, 0, 0.3785], ["Al", "4b", 0, 0.5, 0.2452], ["Si", "2a", 0, 0, 0.6186]], "relaxed_in": "r²SCAN", "starting_structure": "a calculated one from the Alexandria database"}, "ground_state": {"method": "r²SCAN", "program": "dft", "energy_above_hull_meV_per_atom": 51, "magnetic_order": "none"}, "notes_on_the_results": {"notes": ["The plasma frequency is 5.94 eV in the ab plane and 2.99 along c, with a root mean square of 5.15. On their own k-mesh, these sums have 0.32 states per eV and atom at the Fermi level.", "The resistivity times λ is 12.7 × 10⁻¹⁶ Ω m² in the ab plane and 36.3 along c, with a harmonic mean of 16.2."]}, "run_times": {"this_property": ["r²SCAN single point with band energies, 4 runs (5 atoms, 400 k-points): from 14 s (bands at 89 k-points) to 19 s (bands at 320 k-points) on 4 vCPUs (AMD EPYC), summing to 67 s.", "r²SCAN single point with band energies (5 atoms, 400 k-points, bands at 444 k-points): 7 s on 16 vCPUs (AMD EPYC).", "BoltzTraP2, band interpolation and Boltzmann transport, 3 runs (5 atoms, 3 bands): from 9 s (89 irreducible k-points) to 13 s (444 irreducible k-points) on 4 vCPUs (AMD EPYC), summing to 31 s.", "Together these used 8.4 vCPU-minutes."]}}